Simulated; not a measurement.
{"material": "amorphous Zn₀.₆Ti₀.₄O₁.₀₂N₀.₂₅ on 4H-SiC", "family": "amorphous insulators on GaN and silicon carbide", "design": {"channel": "4H-SiC", "host": "Zn", "guest": "Ti", "share": 0.4, "nitrogen": 0.2}, "what": "one cell of amorphous Zn₀.₆Ti₀.₄O₁.₀₂N₀.₂₅", "formula": "Ti22Zn33N14O56", "method": "Quenched from the melt with the learned potential PET-MAD, which also gave the vibrations, and relaxed with its cell in r²SCAN (our DFT code). The gap with vibrations is from one snapshot, so its difference from the gap at rest is noisy. A gap is at Γ. It passes over one filled level for every 20 anions, and up to as many empty ones that are spread over fewer than ten atoms. The optical permittivity is from r²SCAN in VASP.", "check_against_measurements": {"summary": "Barriers for holes were compared with 18 photoemission values from three groups, mostly of simple oxides on GaN. A change of insulator within one group's values was 0.63 eV off, against 1.03 eV for predicting no change, but among the metal oxides alone it was hardly better than predicting no change. Barriers for electrons failed the same check (1.6 eV off, no better than no change), and oxynitrides, the interface's own dipole and the other properties are unchecked.", "properties": {"barrier for holes": {"bar": "missed, with an error in a change of 0.63 eV, where 0.5 was allowed and predicting no change gives 1.03", "least_change_taken_as_resolved": "0.65 eV"}}, "failed": {"barrier for electrons": "an error in a change of 1.63 eV, against a bar of 0.50 and 1.60 for predicting no change"}}, "known_limit": "Against 12 measured cases on GaN and SiC, ten of this method's conduction edges were within about 0.8 eV, as often high as low. MgO's was about 3 eV too low, and that of an oxide of Al and Ti 1.5 eV too high. So a change in the barrier for electrons between insulators was no better than predicting none.", "caveats": ["By our own rule, a cell is partly crystallised if its cations' strongest Bragg peak is over half a perfect crystal's. Glassy ones have 0.15 to 0.4 of it, and some lie between.", "The hybrid's gaps of these glasses can miss those of real films by about 2 eV either way. Silica's is 9.9 eV against a measured 8.9 (Afanas'ev and Stesmans, 2000), and MgO's barriers on GaN are 2.3 eV for holes and 0.1 for electrons, against a measured 1.2 and 2.8 (Supardan and colleagues, 2019)."], "quench_ps": 15.0, "partly_crystallised": false, "density_g_cm3": 4.573, "optical_permittivity_zz": 4.887, "gap_ev": {"r2scan": 2.62, "hse06": 3.625, "dielectric_dependent_pbe0": 3.977, "dielectric_dependent_pbe0_with_vibrations": 3.845}, "cations": {"Ti": {"anions_around": 5.0, "median_bond_angstrom": 1.912}, "Zn": {"anions_around": 4.0, "median_bond_angstrom": 2.0}}, "largest_force_left_ev_angstrom": 0.034, "structure_from_learned_potential": {"lattice_angstrom": [[11.614, 0.0, 0.0], [0.0, 11.614, 0.0], [0.0, 0.0, 11.614]], "sites_fractional": [["O", 0.7658, 0.8057, 0.9904], ["O", 0.7635, 0.7802, 0.4133], ["O", 0.956, 0.0117, 0.8046], ["O", 0.8315, 0.6692, 0.6055], ["Zn", 0.0799, 0.9975, 0.2442], ["Zn", 0.899, 0.8843, 0.4096], ["Ti", 0.0886, 0.5088, 0.6656], ["Zn", 0.2716, 0.6619, 0.2893], ["O", 0.4982, 0.366, 0.3492], ["O", 0.6807, 0.7703, 0.7596], ["Zn", 0.2096, 0.7433, 0.0545], ["Zn", 0.9779, 0.2846, 0.7025], ["Zn", 0.145, 0.2428, 0.197], ["O", 0.8331, 0.6832, 0.1623], ["O", 0.0121, 0.3255, 0.1286], ["O", 0.6729, 0.3636, 0.8913], ["O", 0.3304, 0.9033, 0.51], ["Ti", 0.6388, 0.3445, 0.0528], ["Ti", 0.8843, 0.0523, 0.6642], ["Ti", 0.2405, 0.0661, 0.0041], ["O", 0.294, 0.3169, 0.2184], ["Zn", 0.0567, 0.6321, 0.8944], ["Ti", 0.8349, 0.6314, 0.7689], ["Ti", 0.893, 0.8502, 0.1221], ["N", 0.1414, 0.8767, 0.6654], ["Ti", 0.4893, 0.6674, 0.1643], ["Zn", 0.9787, 0.8108, 0.6589], ["Ti", 0.3015, 0.0544, 0.4373], ["O", 0.4887, 0.3327, 0.0672], ["O", 0.9667, 0.5617, 0.2992], ["O", 0.8374, 0.9037, 0.6458], ["N", 0.126, 0.0947, 0.1141], ["O", 0.6596, 0.9965, 0.39], ["Ti", 0.0399, 0.3734, 0.9849], ["O", 0.602, 0.6501, 0.2681], ["Zn", 0.1225, 0.0254, 0.7346], ["O", 0.1991, 0.7064, 0.4309], ["O", 0.4526, 0.8201, 0.7657], ["Ti", 0.7067, 0.1174, 0.1518], ["Zn", 0.6583, 0.8508, 0.3068], ["O", 0.7327, 0.3031, 0.1907], ["N", 0.5689, 0.6997, 0.0242], ["O", 0.0063, 0.5187, 0.5226], ["Ti", 0.3707, 0.4324, 0.3133], ["Zn", 0.3762, 0.8604, 0.9004], ["Zn", 0.2933, 0.5846, 0.5173], ["Zn", 0.033, 0.6534, 0.4178], ["O", 0.926, 0.7642, 0.8196], ["Zn", 0.0733, 0.411, 0.4056], ["O", 0.3822, 0.1285, 0.0236], ["O", 0.3398, 0.7608, 0.1743], ["O", 0.1608, 0.6058, 0.1788], ["O", 0.838, 0.1239, 0.2555], ["O", 0.7227, 0.9851, 0.8407], ["Zn", 0.5714, 0.5949, 0.4298], ["O", 0.0075, 0.7943, 0.4933], ["N", 0.1444, 0.9857, 0.4054], ["Zn", 0.7229, 0.2742, 0.6007], ["Zn", 0.4531, 0.823, 0.5799], ["O", 0.7597, 0.5879, 0.9007], ["Zn", 0.3811, 0.9147, 0.2177], ["Ti", 0.4696, 0.1849, 0.6651], ["Zn", 0.8962, 0.2845, 0.2399], ["O", 0.9919, 0.5277, 0.0168], ["O", 0.7249, 0.9501, 0.1478], ["O", 0.0275, 0.1323, 0.6341], ["O", 0.2636, 0.9091, 0.0019], ["Ti", 0.1685, 0.8573, 0.4991], ["O", 0.5736, 0.3106, 0.6679], ["O", 0.7244, 0.5086, 0.6904], ["O", 0.177, 0.1134, 0.8638], ["N", 0.1284, 0.3596, 0.6927], ["N", 0.568, 0.7115, 0.5455], ["O", 0.0256, 0.2656, 0.351], ["Zn", 0.2005, 0.7658, 0.762], ["O", 0.8668, 0.3564, 0.5933], ["N", 0.3679, 0.0566, 0.2914], ["O", 0.2417, 0.4311, 0.4378], ["Zn", 0.0609, 0.1353, 0.4624], ["Ti", 0.8487, 0.9003, 0.8741], ["O", 0.2283, 0.5962, 0.6669], ["O", 0.8896, 0.0502, 0.4875], ["Ti", 0.7235, 0.6309, 0.0434], ["O", 0.0283, 0.7573, 0.0748], ["O", 0.5718, 0.1415, 0.2192], ["N", 0.9734, 0.5479, 0.7694], ["O", 0.5363, 0.8464, 0.1933], ["Zn", 0.0106, 0.1049, 0.9697], ["Ti", 0.8242, 0.5039, 0.5537], ["Ti", 0.0099, 0.614, 0.1503], ["O", 0.9191, 0.9652, 0.0061], ["Zn", 0.5216, 0.0884, 0.3743], ["Ti", 0.7002, 0.7828, 0.58], ["Ti", 0.6044, 0.4379, 0.7697], ["Ti", 0.5934, 0.9247, 0.7668], ["O", 0.6073, 0.9287, 0.6157], ["O", 0.7006, 0.2299, 0.443], ["N", 0.6801, 0.1718, 0.0043], ["Zn", 0.7879, 0.624, 0.3194], ["Ti", 0.7736, 0.101, 0.3965], ["O", 0.4476, 0.1201, 0.5246], ["N", 0.728, 0.502, 0.4255], ["Zn", 0.4108, 0.19, 0.1813], ["N", 0.221, 0.6792, 0.8973], ["N", 0.4831, 0.5309, 0.8067], ["Zn", 0.7806, 0.215, 0.8776], ["Zn", 0.219, 0.2862, 0.8222], ["O", 0.2272, 0.1865, 0.4775], ["Ti", 0.6215, 0.8617, 0.0525], ["Zn", 0.332, 0.4023, 0.0602], ["O", 0.3988, 0.5828, 0.3906], ["O", 0.5277, 0.9342, 0.9531], ["Zn", 0.5317, 0.1138, 0.9463], ["Zn", 0.5594, 0.677, 0.8317], ["O", 0.3978, 0.5276, 0.1724], ["O", 0.6765, 0.4952, 0.0961], ["Zn", 0.3298, 0.5755, 0.8291], ["Zn", 0.6673, 0.3667, 0.3389], ["Zn", 0.2392, 0.3157, 0.5728], ["O", 0.3405, 0.2549, 0.706], ["N", 0.1976, 0.3689, 0.9662], ["O", 0.5106, 0.0796, 0.7772], ["O", 0.7909, 0.1694, 0.714], ["O", 0.9535, 0.2572, 0.8956], ["N", 0.9455, 0.9026, 0.2543]]}, "structure_after_r2scan": {"lattice_angstrom": [[11.417, -0.061, -0.113], [-0.061, 11.901, -0.119], [-0.113, -0.119, 11.5]], "sites_fractional": [["O", 0.7682, 0.8035, 0.0084], ["O", 0.7595, 0.7808, 0.4243], ["O", 0.9501, 0.023, 0.8085], ["O", 0.8375, 0.6703, 0.6124], ["Zn", 0.0732, 0.9996, 0.2395], ["Zn", 0.8934, 0.8802, 0.3976], ["Ti", 0.0912, 0.5059, 0.6712], ["Zn", 0.2802, 0.6631, 0.301], ["O", 0.5001, 0.3701, 0.3554], ["O", 0.6794, 0.7695, 0.7666], ["Zn", 0.2174, 0.7367, 0.0661], ["Zn", 0.9809, 0.2817, 0.7057], ["Zn", 0.1411, 0.2405, 0.2097], ["O", 0.8481, 0.6716, 0.1704], ["O", 0.0176, 0.3268, 0.1252], ["O", 0.6805, 0.3759, 0.8869], ["O", 0.3284, 0.9041, 0.503], ["Ti", 0.6382, 0.3594, 0.0469], ["Ti", 0.8822, 0.0536, 0.6605], ["Ti", 0.2402, 0.0625, 0.0112], ["O", 0.2932, 0.319, 0.2184], ["Zn", 0.0608, 0.6501, 0.9034], ["Ti", 0.841, 0.6299, 0.7753], ["Ti", 0.9121, 0.836, 0.1062], ["N", 0.1361, 0.8737, 0.6633], ["Ti", 0.4896, 0.6655, 0.161], ["Zn", 0.9724, 0.8022, 0.6499], ["Ti", 0.2988, 0.0514, 0.4301], ["O", 0.4885, 0.3441, 0.0585], ["O", 0.987, 0.5379, 0.3021], ["O", 0.8382, 0.9033, 0.6679], ["N", 0.1214, 0.0999, 0.1158], ["O", 0.6573, 0.994, 0.3771], ["Ti", 0.043, 0.3735, 0.9803], ["O", 0.6038, 0.6648, 0.2748], ["Zn", 0.1205, 0.0186, 0.7362], ["O", 0.2015, 0.704, 0.4409], ["O", 0.4379, 0.8283, 0.759], ["Ti", 0.6983, 0.139, 0.1451], ["Zn", 0.6354, 0.8371, 0.3274], ["O", 0.7357, 0.3153, 0.1866], ["N", 0.5634, 0.7013, 0.0205], ["O", 0.0044, 0.5192, 0.5285], ["Ti", 0.3718, 0.4331, 0.3148], ["Zn", 0.3659, 0.8357, 0.9112], ["Zn", 0.2941, 0.5799, 0.5227], ["Zn", 0.0338, 0.6469, 0.4218], ["O", 0.9289, 0.7633, 0.8247], ["Zn", 0.071, 0.4166, 0.3947], ["O", 0.3789, 0.1362, 0.0248], ["O", 0.3482, 0.7538, 0.1831], ["O", 0.1683, 0.6085, 0.1837], ["O", 0.8376, 0.1297, 0.2489], ["O", 0.7096, 0.9735, 0.8596], ["Zn", 0.5736, 0.5903, 0.4356], ["O", 0.0038, 0.7915, 0.4815], ["N", 0.1368, 0.985, 0.4056], ["Zn", 0.7241, 0.2693, 0.596], ["Zn", 0.4472, 0.8223, 0.5796], ["O", 0.7618, 0.5929, 0.9078], ["Zn", 0.3781, 0.9181, 0.1917], ["Ti", 0.4714, 0.1809, 0.6611], ["Zn", 0.899, 0.2863, 0.2343], ["O", 0.9992, 0.5233, 0.017], ["O", 0.7056, 0.9865, 0.119], ["O", 0.0275, 0.1306, 0.6337], ["O", 0.275, 0.9118, 0.0329], ["Ti", 0.1658, 0.8579, 0.4969], ["O", 0.5742, 0.3079, 0.6637], ["O", 0.7269, 0.515, 0.6916], ["O", 0.1784, 0.1054, 0.867], ["N", 0.1308, 0.3592, 0.6914], ["N", 0.5615, 0.7101, 0.5485], ["O", 0.0274, 0.2644, 0.352], ["Zn", 0.209, 0.7617, 0.7498], ["O", 0.8646, 0.3589, 0.6002], ["N", 0.3636, 0.0519, 0.2839], ["O", 0.2409, 0.4317, 0.4389], ["Zn", 0.0628, 0.1344, 0.4614], ["Ti", 0.8467, 0.9002, 0.862], ["O", 0.2302, 0.5971, 0.6732], ["O", 0.8826, 0.0383, 0.486], ["Ti", 0.7229, 0.6376, 0.0493], ["O", 0.0394, 0.7419, 0.0647], ["O", 0.5667, 0.1626, 0.2239], ["N", 0.9809, 0.5498, 0.7791], ["O", 0.5407, 0.8534, 0.1886], ["Zn", 0.0088, 0.1035, 0.9664], ["Ti", 0.8279, 0.5035, 0.5573], ["Ti", 0.014, 0.5997, 0.1549], ["O", 0.9317, 0.9514, 0.9978], ["Zn", 0.5195, 0.0855, 0.3657], ["Ti", 0.6953, 0.7792, 0.5898], ["Ti", 0.6058, 0.4376, 0.7623], ["Ti", 0.5774, 0.9241, 0.77], ["O", 0.6069, 0.9218, 0.6179], ["O", 0.7068, 0.2269, 0.4362], ["N", 0.6715, 0.1892, 0.9958], ["Zn", 0.7779, 0.6281, 0.3208], ["Ti", 0.773, 0.0973, 0.3878], ["O", 0.4515, 0.1141, 0.5203], ["N", 0.7303, 0.5044, 0.4249], ["Zn", 0.4021, 0.1926, 0.1863], ["N", 0.2393, 0.6947, 0.8992], ["N", 0.4871, 0.5301, 0.8013], ["Zn", 0.7781, 0.2222, 0.8734], ["Zn", 0.2246, 0.2812, 0.8207], ["O", 0.232, 0.1866, 0.466], ["Ti", 0.6207, 0.875, 0.0497], ["Zn", 0.3312, 0.4059, 0.0613], ["O", 0.4014, 0.5787, 0.3966], ["O", 0.5106, 0.9327, 0.9508], ["Zn", 0.5266, 0.1122, 0.9447], ["Zn", 0.5695, 0.6701, 0.8427], ["O", 0.4015, 0.5275, 0.175], ["O", 0.6685, 0.5081, 0.1037], ["Zn", 0.3361, 0.578, 0.834], ["Zn", 0.6705, 0.3657, 0.3387], ["Zn", 0.2352, 0.3118, 0.5674], ["O", 0.3385, 0.2436, 0.7013], ["N", 0.2012, 0.3739, 0.9582], ["O", 0.5114, 0.0784, 0.7728], ["O", 0.7833, 0.163, 0.71], ["O", 0.9537, 0.2595, 0.8875], ["N", 0.943, 0.8973, 0.2437]]}, "run_times": ["r²SCAN and HSE06 on the channel's crystal in our DFT code (8 atoms): 8 s on 16 vCPUs (Intel Xeon).", "melt, quench and vibrations of the glass with PET-MAD, 6 runs (125 atoms): 2,116 to 4,149 s each on 4 vCPUs (AMD EPYC).", "r²SCAN relaxation of the glass in our DFT code, 6 runs (125 atoms): 330 to 1,389 s each on 16 vCPUs (AMD EPYC, Intel Xeon).", "levels of the glass in our DFT code, once with HSE06 and twice with dielectric-dependent PBE0, 6 runs (125 atoms): 456 to 1,159 s each on 16 vCPUs (AMD EPYC, Intel Xeon).", "melt and quench of the insulator on the channel with PET-MAD, 10 runs (293 atoms): 778 to 2,453 s each on 16 vCPUs (AMD EPYC, Intel Xeon).", "r²SCAN relaxation of the stack in our DFT code, 10 runs (389 atoms): 245 to 793 s each on 16 vCPUs (AMD EPYC, Intel Xeon)."]}